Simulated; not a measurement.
{"formula": "RbHfF5", "space_group": "Cmce", "property": "point defect", "of": {"defect": "interstitial F"}, "method": {"name": "r²SCAN supercell at one k-point, searched from several starting structures in PBEsol, relaxed in VASP, given its energies by single points in our DFT code, corrected for its size, and set against HSE06's band edges", "program": "VASP 6.6.1 for the supercells' structures, with our DFT code for their energies, our DFT code for the band edges and the permittivity, and pydefect 0.10.1 for the correction", "known_error": "This sort of defect wasn't checked systematically, but donors' levels deeper than 0.1 eV were 0.4 eV from measured ones on average, and anion vacancies' 0.6 eV; formation energies were 0.5 eV off for Schottky and Frenkel pairs, nearly all in halides, and a like calculation of neutral oxygen vacancies was 0.8 eV off. All those tests but the oxygen vacancies' had VASP's energies for the supercells, and not our DFT code's. The cells weren't relaxed again in our DFT code, which would usually change the energies only slightly. A capture's relaxation and emission peak are more sensitive to that."}, "notes": ["Charges from +1 to −1 were calculated, in a supercell of 84 atoms whose images lie 11.1 Å apart. There, at one mean-value k-point, away from Γ, VASP relaxed nine defect structures with PBEsol, and then, with r²SCAN, the best at each charge that the defect held. A relaxation stops, often at its first step in the second functional, once it is predicted to gain under 4 meV more in the first or 8 meV in the second, and that gain is counted. One that runs out of steps may have up to 50 meV left. The size correction (after Kumagai and Oba) uses a static permittivity of 6.3 to 9.2 by axis.", "The remaining notes are on the crystal's structure and ground state.", "The gap of a halide in r²SCAN is typically 25 to 35% too narrow, by our tests."], "caution": "Some of these results are doubtful; see the notes after them.", "structure": {"cell": {"a": 13.326, "b": 7.921, "c": 7.917}, "sites": [["Rb", "8d", 0.2033, 0, 0], ["Hf", "8f", 0, 0.1621, 0.3385], ["F", "8d", 0.4121, 0, 0], ["F", "8f", 0, 0.063, 0.7907], ["F", "8f", 0, 0.2096, 0.0643], ["F", "16g", 0.1443, 0.2142, 0.2895]], "relaxed_in": "r²SCAN", "starting_structure": "a measured one from the Crystallography Open Database"}, "values": {"host_band_gap_eV": 9.11, "stable_charges": [1, 0, -1], "transition_levels": [{"charges": "+1/0", "above_valence_band_eV": 1.15, "below_conduction_band_eV": 7.96}, {"charges": "0/-1", "above_valence_band_eV": 2.65, "below_conduction_band_eV": 6.46}], "formation_energy_with_fermi_level_at_valence_band_top_eV": {"+1": 0.67, "0": 1.82, "-1": 4.48}, "formation_energy_with_fermi_level_in_mid_gap_eV": -0.08, "growth_for_these_energies": {"favours_the_defect": "most", "chemical_potentials_from_elements_at_0_K_eV": {"F": -1.09}, "in_equilibrium_with": ["F₂ gas at 1000 K and 1 bar"]}, "opposite_growth": {"chemical_potentials_from_elements_at_0_K_eV": {"F": -5.18}, "in_equilibrium_with": ["elemental Hf", "solid Rb₂HfF₆ from the Materials Project"], "adds_to_formation_energy_eV": 4.09}, "unpaired_electrons": {"+1": 0, "0": 1, "-1": 0}, "capture_of_a_carrier": {"charge_before": 0, "captures": "electron", "zero_phonon_line_eV": 6.46, "relaxation_energy_eV": 2.53, "mean_phonon_energy_meV": null, "huang_rhys_factor": null, "classical_barrier_to_nonradiative_capture_eV": null, "emission_peak_if_radiative_eV": 3.93, "emission_width_at_300_K_eV": 1.0}}, "ground_state": {"method": "r²SCAN", "program": "our DFT code", "energy_above_hull_meV_per_atom": 0, "magnetic_order": "none"}, "notes_on_the_results": {"notes": ["Aligned by the mean electrostatic potential, HSE06's valence-band top lies 1.06 eV below r²SCAN's, and its conduction-band bottom 0.60 eV above r²SCAN's, whose gap is 7.46 eV with the supercell's settings. These values leave out spin–orbit coupling, which narrows the ground state's gap by 0.03 eV. Unless it is said below, a deep level stays put while those edges move, so its depth changes by that edge's shift.", "The formation energies and levels are from single points in our DFT code with r²SCAN, at the same k-point, on the structures that VASP relaxed: the perfect cell's and the defect's at charges of +1, 0 and −1. The elements' energies are our DFT code's too, as the chemical potentials are. The structures, the spins, the orbitals that decide which states count and the relaxation that follows a capture are VASP's. So are r²SCAN's own gap and band edges above, and the energy by which the perfect crystal traps a carrier, which therefore compares only roughly with the energies here.", "At a charge of −1, it has 1 Hf at 2.01 Å, 2 F at 2.33 to 2.41 Å and 1 Rb at 2.55 Å, and one F atom has moved 1.1 Å away from it. At a charge of 0, with one unpaired electron and 93% of the atoms' spin on two F, it has 1 F at 1.91 Å and 1 Hf at 2.25 Å. At a charge of +1, it has 2 F at 1.63 to 1.79 Å, and one F atom has moved 0.9 Å off its site.", "From its element at 0 K, whatever else that would form, it costs 1.09 eV less.", "At a charge of 0 the defect can capture an electron from the conduction-band bottom, which frees 6.46 eV. The atoms then move, and give 2.53 eV to phonons, so the emission peaks at 3.93 eV. Of that relaxation, 0.56 eV is the correction for the cell's size, mostly for the ions' polarisation beyond it. The motion and its forces are only those within the cell. By the forces that set off that motion, the phonons' mean energy is 56 meV, and so the Huang–Rhys factor is 45. That makes the band 0.89 eV wide at half its height in the cold, and 1.00 eV at 300 K. The two states' parabolas cross 1.5 eV up, which is the classical barrier to capture without light. Any error in HSE06's gap passes into these energies. The atoms' path between the two charges isn't known, so the phonons' energy, the Huang–Rhys factor and the barrier can't be trusted. The electron is taken from its band's edge, though by this method it first traps itself in this crystal, by 1.10 eV, which would lower the zero-phonon line by as much. In our tests in GaN, this method's emission peaks were 0.15 to 0.9 eV too low.", "F₂ is taken as no richer than at 1000 K and 1 bar, and all else is at 0 K. With the Fermi level less than 4.64 eV below the conduction-band bottom its energy is below zero, so it would form until it had pushed the Fermi level back.", "By this method, the last hole at a charge of +1 is bound hardly more deeply, if at all, than one that traps itself in the perfect crystal, which gains 2.23 eV with its self-interaction avoided. So it may belong or pass to the host, and that charge may not be stable. Each charge's spin was chosen at a k-point that splits degenerate levels, and in PBEsol unless another came close there, so a higher one may be the true one. Only its likeliest places were calculated, so a lower one may have been missed. Only the nearest neighbours are listed, so longer bonds may be left out. HSE06 often makes so wide a gap too narrow, by a few tenths of an eV or, in the widest, by over 2 eV, so levels may lie further from one edge or both than is given, and one just inside the true gap may be missed. The edges' error also passes into the formation energies of charged states, and of those with a shallow or localised carrier.", "The remaining notes are on the crystal's structure and ground state.", "The crystal's relaxation began in space group P2_1/c with 28 atoms in the primitive cell, and ended within 0.03 Å of the higher symmetry of space group Cmce."]}, "run_times": {"this_property": ["Our DFT code, r²SCAN single point (28 atoms, 3×3×3 k-mesh): 22 s on 4 vCPUs (Intel Xeon).", "Our DFT code, r²SCAN single point (28 atoms, 90 k-points): 8 s on 16 vCPUs (AMD EPYC).", "Our DFT code, HSE06 single point with band energies (28 atoms, 20 k-points, bands at 3 k-points): 3.7 min on 16 vCPUs (AMD EPYC).", "Our DFT code, r²SCAN single point with band energies (28 atoms, 48 k-points, bands at 4 k-points): 14 s on 16 vCPUs (Intel Xeon).", "Our DFT code, r²SCAN DFPT Γ-point phonons, permittivity and Born charges with their ground state (28 atoms, 3×3×3 k-mesh, further k-points of its own for the field's response): 77 s on 16 vCPUs (AMD EPYC).", "pydefect, finite-size charge corrections, 11 runs: 2 to 4 s each on 4 vCPUs (AMD EPYC), summing to 33 s.", "Our DFT code, r²SCAN single point, 4 runs (1 k-point): from 30 s (84 atoms) to 2.6 min (85 atoms, spin-polarised) on 4 vCPUs (Intel Xeon), summing to 5.7 min.", "Its runs, timed or not, include those on the perfect crystal, and any on an element, but not those behind its hull of competing phases."]}}